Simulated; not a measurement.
{"step": "Co(CH2CHCH)* → Co* + CH2CHCH*", "face": "Co(0001)", "about": "Part of a network of reactions for the thermal atomic layer deposition of Co on itself. The slab was cut from the crystal at rev-vdW-DF2's lattice (a = 2.478, c = 4.003 Å), and is 6.0 Å thick, with its lowest 50% of atoms held. It's a magnet in rev-vdW-DF2, with up to 1.7 μB on an atom, and the learned potentials that proposed its structures take no spin. In rev-vdW-DF2's tests of this slab with Cl, CO and an adatom, a finer k-mesh than the energies' moved an energy of adsorption by up to 0.02 eV (1.2%), a wider cell (where the site was the same) by 0.01 eV (0.7%), and more held layers by 0.02 eV (0.9%), where the percentages are of those energies' mean size. r²SCAN+rVV10 makes the clean slab a stronger magnet than rev-vdW-DF2 does (1.80 μB an atom against 1.67), and can stand apart on it: counted from CH₄ and H₂, it puts a C atom 0.67 eV higher, against at most 0.13 on the pure metals without spin.", "method": "Plane-wave PAW DFT in our DFT code. rev-vdW-DF2 made the structures and vibrations, from starts that learned potentials proposed, and r²SCAN+rVV10, optB88-vdW and RPBE are single points on those structures. optB88-vdW is close kin to rev-vdW-DF2, so their agreement shows little, and RPBE has no dispersion, so it binds large fragments too weakly. A star marks what is adsorbed. Each fragment is alone in its cell on a clean face, where a film that grows is crowded and rough. Energies are electronic, with no zero-point energy unless they say so. The slab is Co64, with its lowest 32 atoms held, in a cell of 0.85 nm² by 22.5 Å, with a dipole correction. Its k-mesh is 2×2 shifted for structures and 3×3 shifted for energies, which are extrapolated from a Gaussian smearing of 0.2 eV. Each energy had a search for lower electronic states. rev-vdW-DF2's also tested for a magnet, and the other methods have spin only where it found one. Wavenumbers are with the slab held still, so by the reduced mass the stretch of a bond to one of its atoms is too low, by up to about half where that atom is much the lighter. Reactants and products are each at their lowest found, and apart, from runs that aren't among those timed here. Atoms count as bonded within 1.22 times the sum of their covalent radii plus 0.1 Å, and hollows of different stacking aren't told apart.", "search": "The learned potential PET-MAD began 32 scans, and refined the lowest, which it also tried at 24 other places. Another learned potential climbed from 32 copies of the lowest tops. DFT tried 4 of the lowest paths, and a lower one may exist. Moves between sites and conformers are taken to be faster than the step. One calculator jumped between all these structures, which is the likely cause of any warning on its trajectory's energy.", "known_errors": ["Against 15 barriers of small molecules on Ru, Rh, Ir and NiAl, derived from measurements (three are those of functionals that match molecular beams, one of them RPBE), the mean absolute error was 0.41 eV (46% of the mean size) in rev-vdW-DF2, 0.50 (55%) in r²SCAN+rVV10, 0.35 (39%) in optB88-vdW and 0.16 (18%) in RPBE. On average rev-vdW-DF2 put the 7 from the gas 0.56 eV (77%) too low, the 5 splittings on the surface 0.29 eV (31%) too low and the 3 recombinations 0.28 eV (22%) too high. In rev-vdW-DF2, 29 differences between them of over 0.2 eV (0.87 on average) were 58% off, and 86% had the right sign. So rev-vdW-DF2 missed our pass mark (0.2 eV and 25%, with differences under 50% off and 85% right in sign). RPBE met it. Trends between faces are barely tested. No measured case had a halogen, a precursor or a large ligand, or was on Mo or a silicide.", "In all 26 whole reactions that were checked against tabulated enthalpies (of metal halides, carbonyls and RuO₄), all four methods put the way from the gaseous precursor to the film too far uphill, by a mean 1.6 to 1.9 eV a molecule (47% to 57% of the mean size). Their spread doesn't show this error, and how it's shared among the steps is unknown.", "A random 162 steps were searched again on PET-MAD alone, about three times as hard and from another seed. In rev-vdW-DF2 its top was over 0.1 eV lower (about 14% of a typical barrier) in 24, and that much higher in 11. Only 10 of the lower ones were converged saddles that lead to the products, and those were at most 0.5 eV lower.", "As a test of the program alone, VASP made r²SCAN+rVV10 single points on the same structures for 1099 steps of smaller fragments without spin. Its barriers differed from our DFT code's by a mean 0.004 eV (0.6% of their mean size), and by at most 0.03."], "outcome": "The top is a saddle that was converged on DFT's forces, with a negative curvature along its mode. DFT relaxations from its two sides gave the structures before and after it. Those could stop at 0.05 eV/Å, so either may be a shelf and no true minimum.", "top_above_the_reactants_eV": {"rev-vdW-DF2": 0.08, "r²SCAN+rVV10": 0.25, "optB88-vdW": 0.07, "RPBE": 0.1, "range": "0.18 eV, 144% of their mean size (0.18 eV without RPBE)"}, "reaction_energy_eV": {"rev-vdW-DF2": -0.06, "r²SCAN+rVV10": -0.07, "optB88-vdW": -0.07, "RPBE": -0.11, "range": "0.05 eV, of values near zero (0.01 eV without RPBE)", "signs": "agree"}, "rates": {"about": "By transition-state theory, at kT/h over the highest in free energy of the top and the two sides, with no tunnelling, diffusion or count of equivalent paths. Where two fragments meet, a constant is per site, and is to be multiplied by both coverages. The adsorbate's atoms vibrate harmonically on a rigid slab, with imaginary modes and those under 50 cm⁻¹ raised to that, which understates the entropy of what is loosely bound.", "°C": [200, 300, 400], "forward": {"rev-vdW-DF2_zero_point_change_to_the_top_eV": 0.0, "rev-vdW-DF2_prefactor_over_the_top_at_300_°C_per_s": "4.3e+12", "log10_rate_constant_per_s": {"rev-vdW-DF2": [11.8, 11.9, 12.0], "r²SCAN+rVV10": [9.9, 10.4, 10.8], "optB88-vdW": [11.9, 12.1, 12.2], "RPBE": [11.6, 11.8, 11.9], "range": [2.0, 1.7, 1.4], "range_without_RPBE": [2.0, 1.7, 1.4]}}, "backward": {"rev-vdW-DF2_zero_point_change_to_the_top_eV": 0.0, "rev-vdW-DF2_prefactor_over_the_top_at_300_°C_per_s": "4.9e+12", "log10_rate_constant_per_s": {"rev-vdW-DF2": [11.2, 11.4, 11.6], "r²SCAN+rVV10": [9.3, 9.9, 10.4], "optB88-vdW": [11.2, 11.5, 11.7], "RPBE": [10.5, 10.9, 11.2], "range": [1.9, 1.6, 1.3], "range_without_RPBE": [1.9, 1.6, 1.3]}}}, "in_rev-vdW-DF2": {"apart": {"Co(CH2CHCH)*": "Co to 3 Co; C to 3 Co; C to 1 Co; C to 2 Co", "Co*": "Co to 3 Co", "CH2CHCH*": "C to 3 Co (×2); C to 1 Co; H to 1 Co"}, "along_the_path": {"before": {"eV_against_the_top_on_the_structures_mesh": -0.02, "parting_Co1–C2_Å": 2.09, "bonded": "Co to 3 Co; C to 1 Co (×2); C to 3 Co; H to 1 Co"}, "top": {"eV_against_the_top_on_the_structures_mesh": 0.0, "parting_Co1–C2_Å": 2.44, "bonded": "Co to 3 Co; C to 3 Co (×2); C to 1 Co; H to 1 Co"}, "after": {"eV_against_the_top_on_the_structures_mesh": -0.02, "parting_Co1–C2_Å": 2.87, "bonded": "Co to 3 Co; C to 3 Co (×2); C to 1 Co"}}, "at_the_top": {"bonds_to_the_slab_Å": {"Co1–Co(s)": [2.19, 2.27, 2.3], "C2–Co(s)": [1.95, 2.19, 2.24], "C4–Co(s)": [2.03], "C6–Co(s)": [2.15, 2.2, 2.25], "H8–Co(s)": [1.84]}, "own_bonds_Å": {"C2–H3": 1.12, "C2–C4": 1.43, "C4–H5": 1.1, "C4–C6": 1.46, "C6–H7": 1.11, "C6–H8": 1.14}, "bader_charge_e": -0.58, "bader_charges_e": {"Co1": 0.17, "C2": -0.45, "H3": 0.02, "C4": -0.11, "H5": 0.05, "C6": -0.31, "H7": 0.04, "H8": 0.01}, "work_function_eV": {"clean": 5.21, "with_it": 4.18}, "d_band_centre_of_the_bonded_atoms_when_clean_eV": -1.39, "moment_of_the_cell_μB": {"clean": 106.89, "with_it": 107.56}, "largest_move_of_a_slab_atom_Å": 0.12, "wavenumbers_cm-1": "74 104 149 157 214 239 307 398 420 559 684 734 842 955 1002 1041 1123 1192 1318 1350 2488 2806 2911 3026", "structure_Å": "Co1 0.00 0.00 1.72; C2 0.03 2.43 1.60; H3 -0.91 2.79 2.09; C4 1.20 3.07 2.10; H5 1.12 3.89 2.83; C6 2.52 2.60 1.71; H7 3.37 3.09 2.22; H8 2.63 1.47 1.85; Co(s) -1.24 -0.88 0.04; Co(s) 1.30 -0.87 0.04; Co(s) 0.01 1.34 -0.02; Co(s) 1.28 3.46 0.12; Co(s) -1.22 3.44 0.03; Co(s) 2.58 1.27 0.02; Co(s) 3.76 3.44 0.04"}}, "doubts": ["Some of these results are doubtful; see the notes after them."], "notes_on_the_results": {"doubts": ["On a rigid slab the saddle has no imaginary mode, so its lowest one is left out of the rates."]}, "run_times": ["a search for a fragment's poses with the learned potential PET-MAD (72 atoms): 1,096 s on 16 vCPUs (Intel Xeon).", "a search for a step's saddles with the learned potential PET-MAD (72 atoms): 806 s on 16 vCPUs (AMD EPYC).", "rev-vdW-DF2 search for a saddle and its ends in our DFT code, with the learned potential PET-MAD choosing the steps, 2 runs (72 atoms): 535 to 4,177 s each on 16 vCPUs (AMD EPYC, Intel Xeon).", "rev-vdW-DF2 relaxation of a slab in our DFT code (64 atoms): 82 s on 16 vCPUs (Intel Xeon).", "rev-vdW-DF2 single point on a slab in our DFT code, with a search for lower electronic states, 3 runs (64 to 72 atoms): 138 to 294 s each on 16 vCPUs (AMD EPYC, Intel Xeon).", "r²SCAN+rVV10 single point on a slab in our DFT code, with a search for lower electronic states, 2 runs (64 to 72 atoms): 241 to 927 s each on 16 vCPUs (AMD EPYC).", "optB88-vdW single point on a slab in our DFT code, with a search for lower electronic states, 2 runs (64 to 72 atoms): 277 to 426 s each on 16 vCPUs (Intel Xeon).", "RPBE single point on a slab in our DFT code, with a search for lower electronic states, 2 runs (64 to 72 atoms): 124 to 151 s each on 16 vCPUs (AMD EPYC).", "searches for saddles and their ends with a learned potential, and not DFT (72 atoms): 17 s on one shared H100.", "rev-vdW-DF2 force constants of an adsorbate by finite differences in our DFT code, 2 runs (72 atoms): 511 to 650 s each on 16 vCPUs (AMD EPYC)."]}